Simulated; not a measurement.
{"formula": "KVO3", "space_group": "Pbcm", "property": "the electronic and static permittivities, Born charges and optical vibrations at Γ", "method": {"name": "the dielectric response, starting from the crystal as relaxed in PBE", "program": "our DFT code", "run_in": "PBE", "as_run": ["Our DFT code calculated the response to a field and the vibrations at Γ by perturbation theory in PBE, for the relaxed crystal."], "by_quantity": ["birefringence: PBE, of the electrons alone, at long wavelengths; in size", "refractive index: PBE, of the electrons alone, at long wavelengths"], "in_general": "Perturbation theory gives the electronic permittivity and, except in most magnets, the Born charges. Where it can't take the ground state's functional, another stands in. Harmonic vibrations give the ions' part. Against measurements, r²SCAN's electronic permittivity was typically 5% off (HSE06's 2%), at worst 31% high or 66% low, and the top frequency 3%. Across 120 crystals, r²SCAN's static permittivity was typically 4% off below 20, and 21% above. Our DFT code gives the electrons' response and force constants. A repeat uses VASP. Our own scripts take slopes where runs give only forces or Berry phases, impose symmetry and sum rules, find the modes, and apply Gonze and Lee's formulas."}, "notes": ["Our DFT code calculated the response to a field and the vibrations at Γ by perturbation theory in PBE, for the relaxed crystal."], "caution": "Some of these results are doubtful; see the notes after them.", "values": {"electronic_permittivity": 3.16, "static_permittivity": null, "refractive_index": 1.777, "birefringence": 0.158, "lowest_optical_vibration_at_Γ_in_cm⁻¹": 20, "highest_vibration_at_Γ_without_the_longitudinal_shift_in_cm⁻¹": 967, "highest_vibration_at_Γ_with_the_longitudinal_shift_in_cm⁻¹": 985}, "structure": {"cell": {"a": 5.355, "b": 10.931, "c": 5.746}, "sites": [["K", "4d", 0.0572, 0.1049, 0.25], ["V", "4d", 0.484, 0.8377, 0.25], ["O", "4c", 0.4103, 0.25, 0], ["O", "4d", 0.1755, 0.853, 0.25], ["O", "4d", 0.3798, 0.4724, 0.25]], "relaxed_in": "PBE", "starting_structure": "a measured one from the Crystallography Open Database"}, "notes_on_the_results": {"notes": ["Electronic permittivity ε∞, with the ions held: 2.88 along a, 3.16 along b and 3.44 along c, with a mean of 3.16. Well below the gap and above the vibrations, the mean gives a refractive index of 1.777, and the birefringence is 0.158.", "Born charges in e, as means over directions: K +1.28 (principal values +1.10, +1.26 and +1.46), V +3.60 (principal values +2.79, +3.45 and +4.58), O1 −2.17 (principal values −4.92, −0.82 and −0.76), O2 −1.30 (principal values −2.36, −0.85 and −0.70), O3 −1.41 (principal values −2.70, −0.87 and −0.66).", "The static permittivity is too unsure to count as a result. A polar vibration, at 20 cm⁻¹, is too near zero to tell whether the crystal would distort, since for such a vibration a real frequency under 26 cm⁻¹ can't be told from an imaginary one. As calculated, the static permittivity would be 7.91 along a, 6.83 along b and 78.5 along c, with a mean of 31.1. The polar vibrations' mean frequency, weighted by what each adds and taken over inverse squares, is only roughly 22 cm⁻¹.", "Optical vibrations at Γ, without the longitudinal shift, run from 20 to 967 cm⁻¹, and number 57. The lowest one's kinetic energy is 57% K and 36% O, and the highest one's 76% O and 24% V. With the field that a long polar wave brings, the highest frequency in any direction is 985 cm⁻¹, and that vibration's kinetic energy is 69% O and 31% V."], "on_the_method": {"caveats": ["The static permittivity is too unsure to count as a result. A polar vibration, at 20 cm⁻¹, is too near zero to tell whether the crystal would distort, since for such a vibration a real frequency under 26 cm⁻¹ can't be told from an imaginary one."]}}, "run_times": {"this_calculation": ["Our DFT code, PBE DFPT Γ-point phonons, permittivity and Born charges with their ground state (20 atoms, 36 k-points): 2.0 min on 16 vCPUs (AMD EPYC)."]}}